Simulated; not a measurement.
{"formula": "Na2MgS2", "space_group": "Ibam", "property": "spin–orbit splittings at the band edges", "method": {"name": "r²SCAN with spin–orbit coupling", "program": "dft", "known_error": "In our tests on 11 semiconductors with no atom heavier than tellurium, r²SCAN's split-off energies were typically 5% under the measured ones (in Carrier and Wei, arXiv:cond-mat/0403409), while its gaps are usually too narrow, and its spin splittings have had only one test against measurement (Sakano et al., arXiv:1205.3005)."}, "notes": ["The bands, and so the gap, were made self-consistent with spin–orbit coupling, with no atom moved.", "The crystal has an inversion, which with time reversal keeps every level twofold, so no band's spins are split.", "The remaining notes are on the crystal's structure and ground state.", "The gap in r²SCAN is typically 20 to 30% too narrow, by our tests."], "structure": {"cell": {"a": 6.729, "b": 10.85, "c": 6.135}, "sites": [["Na", "8j", 0.131, 0.3558, 0], ["Mg", "4a", 0, 0, 0.25], ["S", "8j", 0.2208, 0.1089, 0]], "relaxed_in": "r²SCAN", "starting_structure": "a calculated one, made by putting other elements into a structure from the Materials Project or the Crystallography Open Database and relaxing it with the learned potential PET-OMat"}, "values": {"r²SCAN_gap_without_the_coupling_eV": 3.45, "r²SCAN_gap_with_the_coupling_eV": 3.45, "valence_top_at": "Γ", "conduction_bottom_at": "Γ", "valence_spin_splitting_meV": 0, "valence_spin_splitting_coefficient_α_eV_Å": 0, "conduction_spin_splitting_meV": 0, "conduction_spin_splitting_coefficient_α_eV_Å": 0}, "ground_state": {"method": "r²SCAN", "program": "dft", "energy_above_hull_meV_per_atom": 27, "magnetic_order": "none"}, "notes_on_the_results": {"notes": ["Without the coupling, neither edge is a threefold level that lies clear of the other bands, so no split-off energy is given."]}, "run_times": {"this_property": ["r²SCAN+SOC single point with band energies (10 atoms, 48 k-points, with a search for the band edges over many further k-points): 8 s on 16 vCPUs (Intel Xeon)."]}}